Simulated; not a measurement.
{"film": "amorphous In–Ga–Zn oxide (In:Ga:Zn = 1:2:1)", "defect": "one H in an oxygen vacancy", "method": "Plane-wave PAW DFT in VASP 6.6.1, with the potentials In_d, Ga_d_GW, Zn, O and H, at 450 eV, in a periodic amorphous cell of about 72 metal atoms, made self-consistent at the one k-point (¼, ¼, ¼). Each run begins with a rough one in PBEsol, which in a charged cell gives a BRMIX warning, as it starts from neutral atoms. Every run is a single point at a structure that r²SCAN relaxed in our DFT code, in a cell that a learned potential had quenched. A defect's structure is a minimum from a search about one site. It needn't be the lowest there, nor its charge the stable one. The cell has one defect for about 100 O, and a uniform background cancels any charge. Its O are matched to the perfect film's by the least movement, which also names any vacant site, and a distance from the defect is from the nearest of that site and its H. r²SCAN and LAK are meta-GGAs, and HSE06 is a screened hybrid. A quadrupole coupling, as NMR sees it, is C_Q = eQV_zz/h, where V_zz is the largest principal value in size of the electric field gradient at the nucleus, with the atoms at rest and no spin. η is that tensor's asymmetry, from 0 to 1, and near 1 the sign of C_Q means little. Q is 2.85783 for ²H, −25.58 for ¹⁷O, 772 for ¹¹⁵In, 107 for ⁷¹Ga and 122 for ⁶⁷Zn, in mb (Pyykkö, Mol. Phys. 116, 1328, 2018), the last good to 8%. The cores are frozen, so their polarisation is left out. The atoms described are any H, any hydroxyl's O, the nearest metal to any H on metal and, where electrons are trapped, the nearby metal or pair of metals whose spheres gain most s electrons in r²SCAN. Beside an H, those must also match the metals that hold the electrons in our DFT code. If that leaves no O or no metal, the most changed one is added, which is that within 4 Å whose 1s level the defect moves most, up or down. In, Ga and Zn count as bonded to O within 2.65, 2.35 and 2.5 Å, and to H within 2.45, 2.2 and 2.25, and H to O within 1.3.", "film's_making": "The film is modelled by 8 cubic, periodic and stoichiometric cells of 171 atoms, with no surface and no hydrogen of their own. A learned potential cooled each from a melt, at 10 K/ps from 1,900 to 700 K, at no pressure. r²SCAN relaxed the cells to zero pressure, though a cube keeps a shear stress of about 1 GPa, and aged them: it put a vacancy (neutral, and +2) or a proton at each O, or a hydride beside each metal atom, relaxed, undid that and relaxed again, and kept any form that was over 0.04 eV lower with no O–O or metal–metal bond. A wider search can still find lower ones. A sputtered or ALD film isn't made so, and its structure may differ.", "known_errors": "Against PySCF's r²SCAN with all electrons in 11 small molecules, the gradients at In, Ga and Zn were on average 10 to 12% too small with the usual potentials, and 2 to 4% with semicore ones, which free the next s and p shells. With either they were about 4% too small at O, and 3% too large at H. In four cells of amorphous InGaZnO₄, semicore potentials raised In's by 10%, Ga's by 9% and Zn's by 4%. No value here is corrected for that. In five defects' cells with the usual potentials, a cutoff of 600 eV or four k-points moved an element's in r²SCAN by under 1% on average. No larger cell was tried, and no second code has repeated a film.", "lab_check": "Against seven measured couplings of Zn, Ga and O in crystalline oxides and hydroxides, r²SCAN's median miss was 20%, which misses our bar of 15%, LAK's 20% and HSE06's 18%. r²SCAN's were 20 to 26% too small at three Ga, 43% at the one Zn, and up to 17% too large at three O. With semicore potentials, which we tried afterwards, its median miss was 18%. We found none at In or H, or in a film.", "series": "Quadrupole couplings: single H atoms in oxygen vacancies in amorphous In–Ga–Zn oxide (In:Ga:Zn = 1:2:1)", "cell": {"name": "cell 4, site 81", "atoms_with_no_defect": "In18 Ga36 Zn18 O99", "side_Å": 12.97, "film's_density_g/cm³": 5.66}, "charge": "+1", "hydrogen_is": "H on metal", "metals_about_the_vacant_site_in_the_perfect_film": "In3Ga", "atoms_within_4_Å_of_the_defect_or_described_below,_by_their_numbers_in_this_cell,_xyz_in_Å": "the vacant site: -0.15 0.61 0.19; H 170: 0.00 0.00 0.00; In 7: -0.96 0.45 -1.48; Ga 26: 1.26 -1.47 1.06; O 90: -1.79 1.91 1.16; In 2: -1.35 0.32 2.38; O 96: 0.66 -0.27 2.44; O 148: -0.20 2.60 -1.50; In 13: -0.03 3.19 0.70; O 157: 0.50 -2.61 -0.16; O 95: 1.94 0.86 -1.82; O 122: 2.17 2.29 0.65; O 161: -2.86 0.06 -0.75; O 104: -0.09 -0.76 -2.93; Zn 58: 1.81 1.36 2.37; O 149: 2.93 -0.65 0.86; O 119: -2.12 -1.49 1.89; Ga 37: 1.76 -0.67 -2.85; O 77: 0.46 2.81 2.73; Ga 20: 1.42 2.50 -2.54; In 17: 3.55 0.98 -0.44; Ga 24: -3.42 2.38 0.37; In 15: -3.56 -1.57 0.31; O 106: -2.50 -3.02 -0.74; O 134: -3.09 2.78 -1.43", "about_this_form": ["The film doesn't go back once this defect is undone, so its changes include a lasting rearrangement."], "nuclei": [{"nucleus": "²H of atom 170", "is": "an H on metal", "neighbours_(and_how_many_O_each_metal_has)": "In at 1.81 Å (4 O); nearest O at 2.55 and 2.66 Å", "C_Q_MHz": {"r²SCAN": 0.054, "LAK": 0.056, "HSE06": 0.055}, "η": {"r²SCAN": 0.11, "LAK": 0.12, "HSE06": 0.12}}, {"nucleus": "¹⁷O of atom 90", "is": "the most changed O within 4 Å", "neighbours_(and_how_many_O_each_metal_has)": "Ga at 1.87 Å (4 O), In at 2.05 Å (4 O), In at 2.22 Å (6 O)", "from_the_defect_Å": 2.31, "in_the_perfect_film": "Ga at 1.80 Å (4 O), In at 2.05 Å (6 O), In at 2.26 Å (5 O)", "moved_from_there_Å": 1.58, "in_the_perfect_film_in_r²SCAN": {"C_Q_MHz": 4.66, "η": 0.84}, "C_Q_MHz": {"r²SCAN": 6.58, "LAK": 6.21, "HSE06": 6.8}, "η": {"r²SCAN": 0.28, "LAK": 0.25, "HSE06": 0.29}}, {"nucleus": "¹¹⁵In of atom 7", "is": "the nearest metal to an H on metal", "neighbours": "O at 2.07, 2.08, 2.28 and 2.40 Å; H at 1.81 Å; nearest metal Ga at 3.05 Å", "from_the_defect_Å": 1.81, "in_the_perfect_film": "O at 2.09, 2.13, 2.14, 2.20, 2.24 and 2.48 Å; nearest metal Ga at 2.94 Å", "moved_from_there_Å": 0.46, "in_the_perfect_film_in_r²SCAN": {"C_Q_MHz": 157, "η": 0.47}, "C_Q_MHz": {"r²SCAN": 248, "LAK": 244, "HSE06": 261}, "η": {"r²SCAN": 0.19, "LAK": 0.2, "HSE06": 0.18}}], "other_atoms_within_4_Å": {"columns": "the atom (and its neighbours), its distance from the defect in Å, C_Q in MHz in the perfect film in r²SCAN, the same here in r²SCAN, LAK and HSE06, and η here in r²SCAN", "rows": ["Ga 26 (4 O) 2.20 24.4 -21.1 -21.2 -22.0 0.40", "In 2 (4 O, was 6 O) 2.52 -162 -163 -161 -173 0.73", "O 96 (In2GaZn) 2.55 -1.43 -2.14 -2.07 -2.24 0.78", "O 148 (In2Ga2) 2.61 2.99 -1.15 -1.02 -1.24 0.62", "In 13 (6 O, was 5 O) 2.64 236 -191 -189 -204 0.96", "O 157 (InGaZn) 2.66 4.33 5.69 5.43 5.84 0.25", "O 95 (InGa2) 2.79 5.76 5.60 5.31 5.76 0.16", "O 122 (In3Zn) 2.90 -2.13 2.69 2.55 2.87 0.10", "O 161 (In2Ga) 2.92 4.50 4.28 3.95 4.52 0.62", "O 104 (InGa2) 3.03 6.02 5.55 5.07 5.81 0.24", "Zn 58 (4 O) 3.03 22.9 14.9 15.3 15.3 0.88", "O 149 (InGa2) 3.13 5.77 5.29 4.98 5.51 0.28", "O 119 (In3, was In4) 3.20 2.26 3.17 2.82 3.46 0.66", "Ga 37 (4 O) 3.42 -14.2 -11.8 -11.8 12.4 0.99", "O 77 (In2Zn2) 3.42 -1.97 -1.57 -1.45 -1.65 0.63", "Ga 20 (4 O) 3.68 -19.7 17.5 17.5 18.3 0.82", "In 17 (5 O, was 6 O) 3.71 -189 -216 -214 -227 0.80", "Ga 24 (4 O) 3.73 11.6 20.2 20.3 20.9 0.44", "In 15 (5 O) 3.90 184 -213 -212 -225 0.86", "O 106 (In3, was In3Ga) 3.99 1.69 4.24 3.89 4.42 0.31", "O 134 (Ga3, was InGa2) 4.00 3.31 5.09 4.81 5.23 0.61"]}, "run_times": ["r²SCAN ground state, with core levels and field gradients, in VASP, 2 runs (171 atoms): 427 to 1,137 s each on 16 vCPUs (AMD EPYC).", "LAK ground state, with core levels and field gradients, in VASP (171 atoms): 1,032 s on 16 vCPUs (AMD EPYC).", "HSE06 ground state, with core levels and field gradients, in VASP (171 atoms): 3,818 s on 16 vCPUs (AMD EPYC)."]}